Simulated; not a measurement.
{"formula": "BiNiO(AsO4)", "space_group": "P-1", "property": "infrared spectrum", "method": {"name": "r²SCAN+U (U = 2.4 eV on Ni), from the harmonic vibrations at Γ and the Born charges, with those charges from Berry phases, and with the electronic permittivity in HSE06", "program": "dft", "known_error": "In our tests of r²SCAN on 200 measured infrared and Raman lines of 41 crystals, half of the frequencies were within 1.6% and nine in ten within 7%, soft ones worst, but no intensity was compared with a measurement; none of those tests was on a magnet."}, "notes": ["By symmetry, the optical modes are 24Ag, seen in Raman spectra alone; and 21Au, seen in infrared spectra alone.", "Only a few kinds of bond are examined in naming a mode's motion, so it may also stretch others.", "The lines are at their harmonic, transverse frequencies. Stability away from Γ wasn't calculated. Intensities are areas, averaged over directions and for a mole of the formula as it's written. A relative one has the largest as 100, and is null where symmetry forbids the line. Only the main shares of the kinetic energy are given.", "The values leave out spin–orbit coupling.", "The remaining notes are on the crystal's structure and ground state.", "In our tests on oxides of divalent Mn or Ni, the gap in r²SCAN with a U was mostly too narrow, by up to 1.8 eV.", "With spin–orbit coupling a gap in r²SCAN+U is usually too narrow, so it needn't be nearer the real one than the gap without.", "r²SCAN+U can choose the wrong magnetic order, or give one to a crystal that really has none."], "caution": "Some of these results are doubtful; see the notes after them.", "values": {"infrared_active_lines": 21, "strongest_line_cm-1": 788, "its_intensity_km_per_mol": 891, "total_intensity_km_per_mol": 5506, "highest_polar_longitudinal_frequency_cm-1": 886, "lines": [{"frequency_cm-1": 66, "symmetry": "Ag", "relative_intensity": null, "raman_active": true, "kinetic_energy": "Bi 90%"}, {"frequency_cm-1": 85, "symmetry": "Ag", "relative_intensity": null, "raman_active": true, "kinetic_energy": "Bi 94%"}, {"frequency_cm-1": 101, "symmetry": "Au", "relative_intensity": 12, "raman_active": false, "kinetic_energy": "Bi 46%, O 26%, As 17%"}, {"frequency_cm-1": 114, "symmetry": "Ag", "relative_intensity": null, "raman_active": true, "kinetic_energy": "O 49%, As 47%", "motion": "shifts AsO₄ groups"}, {"frequency_cm-1": 119, "symmetry": "Au", "relative_intensity": 17, "raman_active": false, "kinetic_energy": "Bi 42%, O 23%, Ni 21%"}, {"frequency_cm-1": 136, "symmetry": "Ag", "relative_intensity": null, "raman_active": true, "kinetic_energy": "Bi 41%, O 26%, Ni 18%"}, {"frequency_cm-1": 136, "symmetry": "Au", "relative_intensity": 10, "raman_active": false, "kinetic_energy": "Bi 40%, As 25%, O 25%"}, {"frequency_cm-1": 145, "symmetry": "Ag", "relative_intensity": null, "raman_active": true, "kinetic_energy": "As 35%, Ni 34%, O 27%"}, {"frequency_cm-1": 162, "symmetry": "Ag", "relative_intensity": null, "raman_active": true, "kinetic_energy": "O 40%, Bi 25%, Ni 20%"}, {"frequency_cm-1": 191, "symmetry": "Au", "relative_intensity": 3, "raman_active": false, "kinetic_energy": "O 59%, Ni 35%"}, {"frequency_cm-1": 193, "symmetry": "Ag", "relative_intensity": null, "raman_active": true, "kinetic_energy": "O 33%, Ni 30%, As 19%"}, {"frequency_cm-1": 202, "symmetry": "Ag", "relative_intensity": null, "raman_active": true, "kinetic_energy": "O 45%, Ni 33%"}, {"frequency_cm-1": 216, "symmetry": "Au", "relative_intensity": 7, "raman_active": false, "kinetic_energy": "O 67%, Ni 24%"}, {"frequency_cm-1": 226, "symmetry": "Au", "relative_intensity": 21, "raman_active": false, "kinetic_energy": "O 76%"}, {"frequency_cm-1": 226, "symmetry": "Ag", "relative_intensity": null, "raman_active": true, "kinetic_energy": "O 55%, Ni 33%"}, {"frequency_cm-1": 230, "symmetry": "Ag", "relative_intensity": null, "raman_active": true, "kinetic_energy": "Ni 39%, O 36%, As 20%"}, {"frequency_cm-1": 240, "symmetry": "Au", "relative_intensity": 6, "raman_active": false, "kinetic_energy": "Ni 48%, O 36%"}, {"frequency_cm-1": 256, "symmetry": "Au", "relative_intensity": 5, "raman_active": false, "kinetic_energy": "Ni 46%, O 39%"}, {"frequency_cm-1": 257, "symmetry": "Ag", "relative_intensity": null, "raman_active": true, "kinetic_energy": "O 53%, Ni 36%"}, {"frequency_cm-1": 273, "symmetry": "Au", "relative_intensity": 8, "raman_active": false, "kinetic_energy": "O 50%, Ni 32%, As 17%", "motion": "stretches Ni–O"}, {"frequency_cm-1": 295, "symmetry": "Ag", "relative_intensity": null, "raman_active": true, "kinetic_energy": "O 66%, Ni 27%", "motion": "stretches Ni–O"}, {"frequency_cm-1": 310, "symmetry": "Au", "relative_intensity": 26, "raman_active": false, "kinetic_energy": "O 74%, As 23%", "motion": "bends AsO₄ groups"}, {"frequency_cm-1": 337, "symmetry": "Ag", "relative_intensity": null, "raman_active": true, "kinetic_energy": "O 93%", "motion": "bends AsO₄ groups"}, {"frequency_cm-1": 340, "symmetry": "Au", "relative_intensity": 30, "raman_active": false, "kinetic_energy": "O 91%", "motion": "stretches Ni–O"}, {"frequency_cm-1": 341, "symmetry": "Ag", "relative_intensity": null, "raman_active": true, "kinetic_energy": "O 90%", "motion": "stretches Ni–O"}, {"frequency_cm-1": 384, "symmetry": "Ag", "relative_intensity": null, "raman_active": true, "kinetic_energy": "O 81%", "motion": "bends AsO₄ groups"}, {"frequency_cm-1": 387, "symmetry": "Au", "relative_intensity": 21, "raman_active": false, "kinetic_energy": "O 93%"}, {"frequency_cm-1": 408, "symmetry": "Au", "relative_intensity": 69, "raman_active": false, "kinetic_energy": "O 73%, As 22%", "motion": "bends AsO₄ groups"}, {"frequency_cm-1": 419, "symmetry": "Au", "relative_intensity": 12, "raman_active": false, "kinetic_energy": "O 92%", "motion": "bends AsO₄ groups"}, {"frequency_cm-1": 435, "symmetry": "Ag", "relative_intensity": null, "raman_active": true, "kinetic_energy": "O 86%", "motion": "bends AsO₄ groups"}, {"frequency_cm-1": 435, "symmetry": "Au", "relative_intensity": 56, "raman_active": false, "kinetic_energy": "O 84%", "motion": "bends AsO₄ groups"}, {"frequency_cm-1": 450, "symmetry": "Ag", "relative_intensity": null, "raman_active": true, "kinetic_energy": "O 85%", "motion": "bends AsO₄ groups"}, {"frequency_cm-1": 461, "symmetry": "Ag", "relative_intensity": null, "raman_active": true, "kinetic_energy": "O 92%", "motion": "bends AsO₄ groups"}, {"frequency_cm-1": 468, "symmetry": "Au", "relative_intensity": 10, "raman_active": false, "kinetic_energy": "O 94%", "motion": "stretches Ni–O and Bi–O"}, {"frequency_cm-1": 489, "symmetry": "Ag", "relative_intensity": null, "raman_active": true, "kinetic_energy": "O 96%", "motion": "stretches Bi–O"}, {"frequency_cm-1": 523, "symmetry": "Au", "relative_intensity": 80, "raman_active": false, "kinetic_energy": "O 94%", "motion": "stretches Bi–O"}, {"frequency_cm-1": 589, "symmetry": "Ag", "relative_intensity": null, "raman_active": true, "kinetic_energy": "O 98%", "motion": "stretches Bi–O and Ni–O"}, {"frequency_cm-1": 749, "symmetry": "Ag", "relative_intensity": null, "raman_active": true, "kinetic_energy": "O 83%, As 17%", "motion": "stretches As–O antisymmetrically"}, {"frequency_cm-1": 766, "symmetry": "Au", "relative_intensity": 48, "raman_active": false, "kinetic_energy": "O 85%", "motion": "stretches As–O antisymmetrically"}, {"frequency_cm-1": 770, "symmetry": "Ag", "relative_intensity": null, "raman_active": true, "kinetic_energy": "O 82%, As 18%", "motion": "stretches As–O antisymmetrically"}, {"frequency_cm-1": 788, "symmetry": "Au", "relative_intensity": 100, "raman_active": false, "kinetic_energy": "O 84%, As 16%", "motion": "stretches As–O antisymmetrically"}, {"frequency_cm-1": 822, "symmetry": "Au", "relative_intensity": 36, "raman_active": false, "kinetic_energy": "O 92%", "motion": "stretches As–O"}, {"frequency_cm-1": 826, "symmetry": "Ag", "relative_intensity": null, "raman_active": true, "kinetic_energy": "O 93%", "motion": "stretches As–O"}, {"frequency_cm-1": 835, "symmetry": "Ag", "relative_intensity": null, "raman_active": true, "kinetic_energy": "O 86%", "motion": "stretches As–O"}, {"frequency_cm-1": 841, "symmetry": "Au", "relative_intensity": 40, "raman_active": false, "kinetic_energy": "O 86%", "motion": "stretches As–O"}]}, "structure": {"cell": {"a": 5.248, "b": 6.73, "c": 6.843, "alpha": 111.32, "beta": 107.17, "gamma": 95.77}, "sites": [["Bi", "2i", 0.0949, 0.2656, 0.0346], ["Ni", "2i", 0.3323, 0.8647, 0.7379], ["As", "2i", 0.3419, 0.3126, 0.6108], ["O", "2i", 0.0825, 0.2754, 0.3745], ["O", "2i", 0.2326, 0.1516, 0.7256], ["O", "2i", 0.2691, -0.0013, 0.0474], ["O", "2i", 0.3676, 0.7385, 0.4299], ["O", "2i", 0.416, 0.5817, 0.7966]], "relaxed_in": "r²SCAN+U (U = 2.4 eV on Ni)", "starting_structure": "a measured one from the Crystallography Open Database"}, "ground_state": {"method": "r²SCAN+U", "program": "dft", "energy_above_hull_meV_per_atom": 0, "magnetic_order": "antiferromagnetic"}, "notes_on_the_results": {"notes": ["The field's k-mesh was a little too coarse. So HSE06's response is corrected by half of the change that PBEsol+U shows from that mesh to a converged one, since HSE06's electronic permittivity changed by about that share in our tests. Uncorrected, the mean electronic permittivity is 4.08. In our tests HSE06's electronic permittivity was 5% below the measured one in MnO, and 7 to 25% below PBEsol+U's in four oxides.", "The Born charges, as means over directions and each element's atoms, are 4.16 for Bi, 2.21 for Ni, 3.81 for As and −2.04 for O. A line's dipole needn't follow from the mean Born charges, since their principal values run from 3.15 to 5.11 for Bi, from 1.84 to 2.64 for Ni, from 2.98 to 4.32 for As and from −3.51 to −1.01 for O.", "The remaining notes are on the crystal's structure and ground state.", "The ground state's band edges weren't searched for again with spin–orbit coupling, so its gap with that may be too wide."]}, "run_times": {"this_property": ["r²SCAN+U finite-difference Γ-point phonons with their ground state (32 atoms, 36 k-points, spin-polarised): 96 min on 16 vCPUs (AMD EPYC).", "r²SCAN+U single point with Berry-phase polarisation, 49 runs (32 atoms, 36 k-points, spin-polarised): 2.3 to 4.1 min each on 16 vCPUs (AMD EPYC), summing to 2.6 h.", "HSE06 single point (32 atoms, 8 k-points, spin-polarised): 48 s on 16 vCPUs (AMD EPYC).", "HSE06 DFPT permittivity and Born charges with their ground state (32 atoms, 8 k-points, spin-polarised): 37 min on 32 vCPUs (AMD EPYC).", "PBEsol+U single point, 2 runs (32 atoms, spin-polarised): 13 s (36 k-points) and 38 s (120 k-points) on 16 vCPUs (AMD EPYC).", "PBEsol+U single point with band energies, 3 runs (32 atoms, 120 k-points, spin-polarised): from 41 s (bands at 30 k-points) to 83 s (bands at 117 k-points) on 16 vCPUs (AMD EPYC), summing to 2.9 min.", "PBEsol+U DFPT permittivity and Born charges with their ground state (32 atoms, 8 k-points, spin-polarised): 3.5 min on 16 vCPUs (AMD EPYC).", "PBEsol+U DFPT permittivity and Born charges with their ground state (32 atoms, 36 k-points, 144-point k-mesh for the field's response in a reduced basis, spin-polarised): 11 min on 32 vCPUs (AMD EPYC).", "Together these used 96 vCPU-hours."]}}